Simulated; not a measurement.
{"formula": "Bi6Ti3TeO18", "space_group": "P1", "property": "point defect", "of": {"defect": "Te on Ti's site", "site": ["Ti", "1a", 0.3586, 0.0377, 0.7761]}, "method": {"name": "HSE06 supercell at one k-point, with the atoms held where r²SCAN left them after a search in PBEsol, and corrected for its size", "program": "VASP 6.6.1, with our DFT code for the band gap and the permittivities, and pydefect 0.10.1 for the correction"}, "notes": ["Only the nearest neighbours are listed, so longer bonds may be left out.", "In such a compound of Bi and Ti, HSE06's gap may be too wide as well as too narrow, and the levels' depths err with it."], "caution": "Some of these results are doubtful; see the notes after them.", "values": {"host_band_gap_eV": 3.75, "stable_charges": null, "transition_levels": [{"charges": "+2/0", "above_valence_band_eV": null, "below_conduction_band_eV": null}]}, "structure": {"cell": {"a": 5.355, "b": 5.39, "c": 13.001, "alpha": 90.06, "beta": 101.88, "gamma": 90.17}, "sites": [["Bi", "1a", 0, 0, 0], ["Bi", "1a", 0.069, 0.4882, 0.2043], ["Bi", "1a", 0.2771, 0.4822, 0.6084], ["Bi", "1a", 0.4698, 0.5054, 0.0008], ["Bi", "1a", 0.6044, -0.0001, 0.2019], ["Bi", "1a", 0.7654, 0.0079, 0.6141], ["Ti", "1a", 0.1909, 0.0474, 0.4177], ["Ti", "1a", 0.3586, 0.0377, 0.7761], ["Ti", "1a", 0.8703, 0.5439, 0.7802], ["Te", "1a", 0.6909, 0.5577, 0.4242], ["O", "1a", 0.0495, 0.0741, 0.2794], ["O", "1a", 0.0679, 0.281, 0.7287], ["O", "1a", 0.1135, 0.7778, 0.7322], ["O", "1a", 0.2752, 0.2644, 0.098], ["O", "1a", 0.287, 0.7645, 0.0971], ["O", "1a", 0.3372, 0.0809, 0.5824], ["O", "1a", 0.3895, 0.3635, 0.4119], ["O", "1a", 0.3886, 0.0427, 0.9122], ["O", "1a", 0.4837, 0.8557, 0.4077], ["O", "1a", 0.5686, 0.3401, 0.7514], ["O", "1a", 0.6441, 0.84, 0.7543], ["O", "1a", 0.6802, 0.5479, 0.2782], ["O", "1a", 0.6973, 0.5858, 0.5755], ["O", "1a", 0.7744, 0.2676, 0.0978], ["O", "1a", 0.7858, 0.7655, 0.0991], ["O", "1a", 0.9228, 0.287, 0.4628], ["O", "1a", 0.9734, 0.5407, 0.9157], ["O", "1a", 0.9861, 0.7785, 0.452]], "relaxed_in": "r²SCAN", "starting_structure": "a guess, made by putting other elements into another crystal's structure, and relaxing or resizing it with learned potentials"}, "ground_state": {"method": "r²SCAN", "program": "our DFT code", "energy_above_hull_meV_per_atom": 0, "magnetic_order": "none"}, "notes_on_the_results": {"notes": ["Charges from +2 to 0 were calculated, in a supercell of 112 atoms whose images lie 10.8 Å apart. There, at one mean-value k-point, away from Γ, VASP relaxed 13 defect structures with PBEsol, and then, with r²SCAN, the best at each charge that the defect held. A relaxation stops, often at its first step in the second functional, once it is predicted to gain under 4 meV more in the first or 8 meV in the second, and that gain is counted. One that runs out of steps may have up to 50 meV left. The size correction (after Kumagai and Oba) uses a static permittivity of 50 to 73 by axis. Of three sites it is on the one that is lowest at a charge of +2, by 0.38 and 0.61 eV in PBEsol. Its other charges were started only there, and on another site its levels may differ.", "VASP then ran HSE06 on two of the defect's structures and on the perfect cell, with the atoms held. Those are the states that were stable in r²SCAN or might become so, and the hybrid hasn't tested any other charge. The valence-band top is the perfect cell's highest level, moved by r²SCAN's step from its k-point to the true top, and the gap of 3.7 eV is HSE06's by our DFT code. These values leave out spin–orbit coupling, which narrows the ground state's gap by 0.03 eV.", "As the Fermi level rises through the gap, the defect's charge seems to go from +2 to 0. (+2/0) isn't settled: at a charge of +1, the search for a trapped electron found only one that has at most a quarter of its orbital on any one atom, and whose depth this method can't give. Such a carrier can still be a small polaron that one atom shares with its neighbours. By r²SCAN or r²SCAN+rVV10, with the self-interaction taken out, most that we examined had over two thirds of their orbital on seven atoms. Whatever that state's energy, the charges +2 and 0 cross 2.61 eV above the valence-band top and 1.14 eV below the conduction-band bottom. The charge of 0 may not be stable at all, since the state at a charge of +1 may lie lower. No negative state was found to be stable in the gap.", "Counting from the valence-band top, the study from r²SCAN's energies, in the same gap, has (+2/0) unsettled at 2.62 eV. Not all of that study's levels are settled.", "At a charge of +2, it has 6 O at 1.86 to 1.99 Å, where Ti had 5 O at 1.74 to 2.04 Å. At a charge of 0, it has 4 O at 1.89 to 2.29 Å, where Ti had 5 O at 1.74 to 2.04 Å (of which 1 O is now 2.51 Å away).", "No run was made at a negative charge, since the search stops where PBEsol shows no level of the defect's own for more electrons, so such a state isn't ruled out.", "The remaining notes are on the crystal's structure and ground state.", "Without spin–orbit coupling, a wide gap in r²SCAN of an oxide of Bi is typically within about 10% of the measured edge of absorption."], "on_the_method": {"known_error": "This sort of defect wasn't checked systematically, but donors' levels deeper than 0.1 eV were 0.3 eV from measured ones on average, and anion vacancies' 0.5 eV."}}, "run_times": {"this_property": ["Our DFT code, r²SCAN single point (28 atoms, 30 k-points): 14 s on 16 vCPUs (AMD EPYC).", "Our DFT code, HSE06 single point with band energies (28 atoms, 30 k-points, bands at 5 k-points): 8.2 min on 16 vCPUs (AMD EPYC).", "Our DFT code, r²SCAN single point with band energies (28 atoms, 60 k-points, bands at 4 k-points): 24 s on 16 vCPUs (AMD EPYC).", "Our DFT code, r²SCAN DFPT Γ-point phonons, permittivity and Born charges with their ground state (28 atoms, 40 k-points, further k-points of its own for the field's response): 3.9 min on 16 vCPUs (AMD EPYC).", "Our DFT code, r²SCAN DFPT Γ-point phonons with their ground state (28 atoms, 168 k-points): 23 min on 16 vCPUs (AMD EPYC).", "pydefect, finite-size charge corrections, 17 runs: 2 to 7 s each on 4 vCPUs, summing to 60 s.", "Its runs, timed or not, include those on the perfect crystal, and the semilocal search for the defect's structures."]}}